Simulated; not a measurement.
{"formula": "NbV3C2P2", "space_group": "P3m1", "property": "relaxed structure and formation energy", "method": {"name": "r²SCAN", "program": "dft", "known_error": "On compounds other than oxides and halides in our tests, it missed measured formation enthalpies by 0.06 eV per atom and volumes by 1.6% on average. Its competing phases and elements may have used any of our builds. Put on one zero, their energies agreed within 0.13 meV per atom in nine of ten, but about one magnetic run in fifty ended in another state."}, "notes": ["A learned potential took the relaxation's first steps, and DFT finished it. No distortion of lower symmetry was looked for, except any that an order of spins or orbitals brings, so the crystal may be unstable against one.", "The hull is built from a list of measured and predicted phases of these elements, in the same method. Most of those were relaxed by a learned potential and then loosely by DFT, which in a few left the potential's cell as it was.", "In our tests the cohesive energies of 22 transition metals missed by 0.4 eV per atom on average, and a compound carries its elements' errors in proportion.", "The states at the Fermi level are averaged over about 0.1 eV.", "A label such as V1 counts that element's sites, in the structure's order.", "Our list of phases has no other structure of this formula, so none was compared."], "values": {"formation_energy_eV_per_atom": -0.783, "energy_above_hull_meV_per_atom": 37, "cohesive_energy_eV_per_atom": 6.09, "band_gap_eV": 0.0, "states_at_fermi_level_per_eV_per_atom": 0.39, "unenhanced_sommerfeld_coefficient_mJ_per_K2_per_mol_of_atoms": 0.93, "density_g_per_cm3": 5.89, "volume_Å3_per_atom": 11.69, "magnetic_order": "none", "dimensions_of_bonding": 3, "is_polar": true, "nearest_neighbours_Å": {"V–C": 2.07, "Nb–C": 2.2, "V–P": 2.42}, "neighbours": {"Nb": "3 C at 2.20 Å, 3 P at 2.55 Å, 4 V (3 at 2.90 and 1 at 3.40 Å) and 6 Nb at 3.14 Å [NbC₃P₃ octahedron, angles 76 to 96°]", "V1": "3 C at 2.09 Å, 3 P at 2.42 Å, 9 V (3 at 2.76 and 6 at 3.14 Å) and 1 Nb at 3.40 Å [VC₃P₃ octahedron, angles 81 to 97°]", "V2": "3 C at 2.09 Å, 3 P at 2.43 Å and 10 V (3 at 2.76, 6 at 3.14 and 1 at 3.24 Å) [VC₃P₃ octahedron, angles 81 to 97°]", "V3": "3 C at 2.07 Å, 3 P at 2.43 Å, 3 Nb at 2.90 Å and 7 V (6 at 3.14 and 1 at 3.24 Å) [VC₃P₃ octahedron, angles 80 to 98°]", "C1": "6 V at 2.09 Å", "C2": "3 V at 2.07 Å and 3 Nb at 2.20 Å", "P1": "6 V at 2.43 Å", "P2": "3 V at 2.42 Å and 3 Nb at 2.55 Å"}, "lowest_mixture_of_other_formulas": [{"formula": "V2CP", "space_group": "P6_3/mmc", "share_of_atoms": 0.5, "formation_energy_eV_per_atom": -0.783, "structure_is_from": "the Materials Project"}, {"formula": "NbP", "space_group": "I4_1md", "share_of_atoms": 0.25, "formation_energy_eV_per_atom": -1.107, "structure_is_from": "the Materials Project"}, {"formula": "V6C5", "space_group": "P3_112", "share_of_atoms": 0.229, "formation_energy_eV_per_atom": -0.662, "structure_is_from": "the Materials Project"}, {"formula": "C", "share_of_atoms": 0.021}], "energy_above_that_mixture_meV_per_atom": 37}, "structure": {"cell": {"a": 3.135, "c": 10.988}, "sites": [["Nb", "1a", 0, 0, 0], ["V", "1a", 0, 0, 0.3099], ["V", "1b", "1/3", "2/3", 0.4994], ["V", "1b", "1/3", "2/3", 0.7944], ["C", "1c", "2/3", "1/3", 0.4045], ["C", "1c", "2/3", "1/3", 0.8866], ["P", "1a", 0, 0, 0.6464], ["P", "1b", "1/3", "2/3", 0.1633]], "relaxed_in": "r²SCAN", "before_relaxation": {"source": "a calculated one from the Open Quantum Materials Database", "space_group": "P3m1", "cell": {"a": 3.137, "c": 11.049}, "sites": [["Nb", "1a", 0, 0, 0], ["V", "1a", 0, 0, 0.3105], ["V", "1b", "1/3", "2/3", 0.4991], ["V", "1b", "1/3", "2/3", 0.7942], ["C", "1c", "2/3", "1/3", 0.4048], ["C", "1c", "2/3", "1/3", 0.8859], ["P", "1a", 0, 0, 0.6462], ["P", "1b", "1/3", "2/3", 0.1642]]}}, "notes_on_the_results": {"notes": ["Through its 3 C and 3 P, Nb shares a face with 1 V, edges with 6 Nb and 3 V, and corners with 9 V. Through its 3 C and 3 P, V1 shares a face with 1 Nb, edges with 9 V, and corners with 6 Nb and 3 V (V–C–V 180°). Through its 3 C and 3 P, V2 shares a face with 1 V, edges with 9 V, and corners with 9 V (V–C/P–V 136 to 180°). Through its 3 C and 3 P, V3 shares a face with 1 V, edges with 3 Nb and 6 V, and corners with 3 Nb and 6 V (V–P–V 136°).", "The formation energy is relative to bcc Nb, bcc V, graphite and black P (measured enthalpies usually start from red P or else from white P, which lies higher).", "No lower state came from starting with parallel or opposed spins."]}, "run_times": {"relaxation_and_ground_state": ["The learned potential PET-OMat, first guess at the structure, which DFT may not use (8 atoms): 12 s on 4 vCPUs (AMD EPYC).", "r²SCAN single point, 10 runs (8 atoms): from 9 s (450 k-points, light settings) to 16 s (1,215 k-points) on 4 vCPUs (AMD EPYC), summing to 1.9 min.", "r²SCAN single point, 2 runs (16 atoms, spin-polarised, light settings): 11 s (225 k-points) and 22 s (288 k-points) on 16 vCPUs (AMD EPYC).", "r²SCAN relaxation (8 atoms, 576 k-points, 5 steps): 10 s on 16 vCPUs (AMD EPYC).", "r²SCAN single point with band energies (8 atoms, 588 k-points, bands at 256 k-points): 10 s on 16 vCPUs (AMD EPYC).", "Together these used 23 vCPU-minutes."]}}